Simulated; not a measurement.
{"pair": "Cs–Ir", "atomic_numbers": [55, 77], "series": ["Short-range repulsion between Cs and another atom", "Short-range repulsion between Ir and another atom"], "about": "The energy of two neutral atoms as they're pushed together, over that of the separate atoms in the same method. It sets how an ion scatters and slows in plasma etching, sputtering and implantation. Each value is that of the lowest electronic state found with the nuclei at rest. A real collision can be too fast to stay in that state, and can eject electrons, and in a solid the neighbours change the last few eV.", "method": "All-electron calculations in PySCF, spin-unrestricted, with scalar relativity (spin-free X2C), Gaussian nuclei, density fitting and no spin–orbit coupling. The basis is Dyall's uncontracted all-electron triple-zeta one, to which we added even-tempered diffuse functions, and d and f functions in its gaps. It has no counterpoise correction. Of the functionals, r²SCAN is the main one, and only ωB97M-V has a term for dispersion.", "search": "At each distance r²SCAN searched the spins and the numbers of filled σ, π, δ and φ orbitals, in the like double-zeta basis, with real orbitals and the symmetry C2v. It moved one electron at a time, tried the neighbouring distances' configurations and orbitals, and tried opposite spins on the two atoms. The other methods ranked up to twelve of its configurations within 2 eV of its lowest, in that basis. Its own lowest few and each of theirs were then run in the triple-zeta basis, where each method gives its lowest. They all start from r²SCAN's orbitals, so they can miss a state that it puts higher or lacks, as where Hartree–Fock would part the two spins further, or slide into another of the same symmetry. No solution's stability was tested, so one may be a saddle point, and too high. For each free atom, up to eight within 2 eV were run in every method. A d-block atom was also run from every high-spin filling of its s and d orbitals, and of their hybrids. Under about 100 eV, Hartree–Fock then made a like search of its own for the pair, and gives the lower of its two results. MP2 and CCSD(T) weren't run on that search's states.", "correlated_methods": "CCSD(T) is unrestricted MP2 in the triple-zeta basis, plus the difference between CCSD(T) and MP2 in the double-zeta one, without its highest empty orbitals. For the pair it's the lowest over the configurations that are lowest in r²SCAN, ωB97M-V or MP2. A run with an amplitude over 0.6 has broken down, and isn't counted, for the pair or for an atom. CCSD(T) also needs the same Hartree–Fock determinant in both bases. So under 100 eV it isn't given where a jump in the difference between their MP2 correlation energies suggests otherwise, as at about 0.2% of points. MP2 and CCSD(T) correlate the outer 18 of the 132 electrons, and are given only at distances where a gap still lies between those and the rest. In MP2 tests of four heavy pairs that freeze shallow shells, that raised the repulsion by up to 4% at 20 to 110 eV, and by up to 16% at a few eV.", "formulas": "ZBL, Kr–C and Molière aren't calculations of this pair. They're the general screened Coulomb formulas that simulators of sputtering and implantation use, with the last two on Firsov's screening length, as in SDTrimSP's manual (Mutzke et al., report IPP 2019-02).", "numerical_checks": "A sample of 89 pairs was searched again, about twice as widely. Atoms with open d shells are the hardest to search, and there is one such atom in 39 of those pairs, and two in 14. Of the sample's 1845 distances, the second search was over 0.05 eV lower at 5 (at worst by 0.08 eV, for Mg–La at 2.2 Å, or 4% of its energy of 2.11 eV), and the first at 4 (at worst by 0.12 eV, for Br–Zr at 2 Å, or 7.1% of its energy of -1.67 eV). At 24 test geometries of 12 pairs, a much finer grid, exact integrals on the same density, and dropping fewer nearly dependent functions each moved r²SCAN's repulsion by at most 0.004 eV, and at most 0.7%.", "lab_check": "This sort of pair hasn't been checked against measurements, which we have only for pairs of noble gases. Pairs of noble gases missed our check against 26 curves of 14 pairs, which were fitted to the scattering of fast beams between 1954 and 1974, and mostly come from one review (Leonas, Sov. Phys. Usp. 15, 266 (1973)). At the middles of those curves, from 0.4 to 78 eV, r²SCAN's closest approach is off by a mean 5.4% (the mark was 5%, the signed mean is +3.7% and the worst 13%), CCSD(T)'s by 5.4% and the ZBL formula's by 9.7%. In its changes between pairs, of a mean 0.61 Å, r²SCAN is off by 21% (the mark was a third), with the right sign in 219 of the 222 over 0.1 Å.", "doubts": ["All the methods lack spin–orbit coupling, which is strong in Ir. In rough tests of six pairs with W, Pt, Pb or Bi (smeared r²SCAN without spin, in the double-zeta basis), it raised the repulsion by 8 to 48% at 2 to 5 eV, and moved it by up to 5% near 35 eV, and by at most 0.6% over 200 eV. So the last few eV are probably too low, and the free atom's spin needn't be the real one's.", "Some of these results are doubtful; see the notes after them."], "free_atoms_in_r²SCAN": {"Cs": {"spin": 1, "highest_filled_level_eV": -2.32}, "Ir": {"spin": 3, "highest_filled_level_eV": -5.71}}, "energies_eV": [{"distance_Å": 0.4, "r²SCAN": 8891.8, "LDA": 8869.8, "PBE0": 8886.6, "ωB97M-V": 8891.3, "Hartree–Fock": 8902.1, "ZBL": 9973.4, "Kr–C": 8600.6, "Molière": 10477.2}, {"distance_Å": 0.45, "r²SCAN": 6193.1, "LDA": 6174.9, "PBE0": 6189.6, "ωB97M-V": 6193.6, "Hartree–Fock": 6204.4, "MP2": 6199.7, "CCSD(T)": 6200.7, "ZBL": 7013.8, "Kr–C": 5966.5, "Molière": 7547.9}, {"distance_Å": 0.5, "r²SCAN": 4469.4, "LDA": 4453.7, "PBE0": 4467.4, "ωB97M-V": 4471.0, "Hartree–Fock": 4483.3, "MP2": 4478.1, "CCSD(T)": 4479.1, "ZBL": 5046.2, "Kr–C": 4233.8, "Molière": 5518.8}, {"distance_Å": 0.6, "r²SCAN": 2487.0, "LDA": 2473.8, "PBE0": 2486.2, "ωB97M-V": 2489.3, "Hartree–Fock": 2504.8, "MP2": 2498.2, "CCSD(T)": 2499.3, "ZBL": 2753.7, "Kr–C": 2248.6, "Molière": 3045.4}, {"distance_Å": 0.7, "r²SCAN": 1434.7, "LDA": 1424.3, "PBE0": 1435.1, "ωB97M-V": 1437.5, "Hartree–Fock": 1453.4, "MP2": 1443.6, "CCSD(T)": 1446.2, "ZBL": 1584.3, "Kr–C": 1259.2, "Molière": 1731.5}, {"distance_Å": 0.8, "r²SCAN": 858.1, "LDA": 849.9, "PBE0": 858.5, "ωB97M-V": 860.2, "Hartree–Fock": 872.6, "MP2": 864.8, "CCSD(T)": 866.7, "ZBL": 948.5, "Kr–C": 732.0, "Molière": 1005.4}, {"distance_Å": 0.9, "r²SCAN": 533.0, "LDA": 525.9, "PBE0": 533.4, "ωB97M-V": 534.8, "Hartree–Fock": 545.7, "MP2": 538.3, "CCSD(T)": 540.1, "ZBL": 586.2, "Kr–C": 437.0, "Molière": 593.2}, {"distance_Å": 1.0, "r²SCAN": 335.2, "LDA": 329.1, "PBE0": 335.6, "ωB97M-V": 336.8, "Hartree–Fock": 346.8, "MP2": 338.6, "CCSD(T)": 340.8, "ZBL": 372.2, "Kr–C": 266.0, "Molière": 354.4}, {"distance_Å": 1.1, "r²SCAN": 211.3, "LDA": 206.3, "PBE0": 211.5, "ωB97M-V": 212.5, "Hartree–Fock": 221.1, "MP2": 213.6, "CCSD(T)": 215.4, "ZBL": 242.0, "Kr–C": 164.2, "Molière": 213.8}, {"distance_Å": 1.2, "r²SCAN": 133.3, "LDA": 129.3, "PBE0": 133.5, "ωB97M-V": 134.3, "Hartree–Fock": 141.4, "MP2": 134.7, "CCSD(T)": 136.3, "ZBL": 160.8, "Kr–C": 102.5, "Molière": 130.1}, {"distance_Å": 1.3, "r²SCAN": 84.13, "LDA": 80.72, "PBE0": 84.3, "ωB97M-V": 84.93, "Hartree–Fock": 90.94, "MP2": 84.7, "CCSD(T)": 86.2, "ZBL": 108.9, "Kr–C": 64.57, "Molière": 79.72}, {"distance_Å": 1.4, "r²SCAN": 52.79, "LDA": 49.84, "PBE0": 52.93, "ωB97M-V": 53.47, "Hartree–Fock": 58.82, "MP2": 52.84, "CCSD(T)": 54.28, "ZBL": 75.07, "Kr–C": 40.94, "Molière": 49.13}, {"distance_Å": 1.5, "r²SCAN": 32.62, "LDA": 30.01, "PBE0": 32.75, "ωB97M-V": 33.22, "Hartree–Fock": 38.15, "MP2": 32.32, "CCSD(T)": 33.72, "ZBL": 52.56, "Kr–C": 26.11, "Molière": 30.44}, {"distance_Å": 1.6, "r²SCAN": 19.59, "LDA": 17.23, "PBE0": 19.7, "ωB97M-V": 20.11, "Hartree–Fock": 24.74, "MP2": 19.04, "CCSD(T)": 20.41, "ZBL": 37.33, "Kr–C": 16.74, "Molière": 18.94}, {"distance_Å": 1.8, "r²SCAN": 5.852, "LDA": 3.838, "PBE0": 5.945, "ωB97M-V": 6.258, "Hartree–Fock": 10.5, "MP2": 5.047, "CCSD(T)": 6.322, "ZBL": 19.51, "Kr–C": 6.956, "Molière": 7.418}, {"distance_Å": 2.0, "r²SCAN": 0.644, "LDA": -1.157, "PBE0": 0.719, "ωB97M-V": 0.918, "Hartree–Fock": 4.766, "MP2": -0.269, "CCSD(T)": 0.895, "ZBL": 10.59, "Kr–C": 2.929, "Molière": 2.942}, {"distance_Å": 2.2, "r²SCAN": -1.145, "LDA": -2.546, "PBE0": -0.917, "ωB97M-V": -0.717, "Hartree–Fock": 2.211, "MP2": -1.602, "CCSD(T)": -0.819, "ZBL": 5.918, "Kr–C": 1.246, "Molière": 1.178}, {"distance_Å": 2.4, "r²SCAN": -1.912, "LDA": -2.988, "PBE0": -1.661, "ωB97M-V": -1.509, "Hartree–Fock": 1.157, "MP2": -1.744, "CCSD(T)": -1.454, "ZBL": 3.376, "Kr–C": 0.534, "Molière": 0.476}], "closest_approach": {"about": "The turning point of a head-on collision with that energy in the centre-of-mass frame, by interpolating each method's energies.", "values": [{"energy_eV": 1, "distance_Å": {"r²SCAN": 1.976, "LDA": 1.886, "PBE0": 1.98, "ωB97M-V": 1.994, "MP2": 1.923, "CCSD(T)": 1.993, "ZBL": 2.852, "Kr–C": 2.252, "Molière": 2.236}, "formulas'_errors_in_%_of_r²SCAN's_distance": {"ZBL": 44.3, "Kr–C": 13.9, "Molière": 13.1}, "of_the_methods_but_Hartree–Fock": {"spread_in_%_of_r²SCAN's_distance": 5.5, "against_ZBL": "all stop the atoms closer together"}}, {"energy_eV": 3, "distance_Å": {"r²SCAN": 1.884, "LDA": 1.823, "PBE0": 1.886, "ωB97M-V": 1.894, "Hartree–Fock": 2.118, "MP2": 1.853, "CCSD(T)": 1.895, "ZBL": 2.443, "Kr–C": 1.994, "Molière": 1.996}, "formulas'_errors_in_%_of_r²SCAN's_distance": {"ZBL": 29.7, "Kr–C": 5.9, "Molière": 5.9}, "of_the_methods_but_Hartree–Fock": {"spread_in_%_of_r²SCAN's_distance": 3.9, "against_ZBL": "all stop the atoms closer together"}}, {"energy_eV": 10, "distance_Å": {"r²SCAN": 1.717, "LDA": 1.684, "PBE0": 1.719, "ωB97M-V": 1.725, "Hartree–Fock": 1.812, "MP2": 1.706, "CCSD(T)": 1.727, "ZBL": 2.019, "Kr–C": 1.717, "Molière": 1.736}, "formulas'_errors_in_%_of_r²SCAN's_distance": {"ZBL": 17.6, "Kr–C": 0.0, "Molière": 1.1}, "of_the_methods_but_Hartree–Fock": {"spread_in_%_of_r²SCAN's_distance": 2.5, "against_ZBL": "all stop the atoms closer together"}}, {"energy_eV": 30, "distance_Å": {"r²SCAN": 1.517, "LDA": 1.5, "PBE0": 1.518, "ωB97M-V": 1.521, "Hartree–Fock": 1.556, "MP2": 1.515, "CCSD(T)": 1.524, "ZBL": 1.666, "Kr–C": 1.469, "Molière": 1.503}, "formulas'_errors_in_%_of_r²SCAN's_distance": {"ZBL": 9.8, "Kr–C": -3.2, "Molière": -0.9}, "of_the_methods_but_Hartree–Fock": {"spread_in_%_of_r²SCAN's_distance": 1.6, "against_ZBL": "all stop the atoms closer together"}}, {"energy_eV": 100, "distance_Å": {"r²SCAN": 1.263, "LDA": 1.255, "PBE0": 1.263, "ωB97M-V": 1.264, "Hartree–Fock": 1.278, "MP2": 1.264, "CCSD(T)": 1.268, "ZBL": 1.323, "Kr–C": 1.205, "Molière": 1.254}, "formulas'_errors_in_%_of_r²SCAN's_distance": {"ZBL": 4.8, "Kr–C": -4.5, "Molière": -0.7}, "of_the_methods_but_Hartree–Fock": {"spread_in_%_of_r²SCAN's_distance": 1.0, "against_ZBL": "all stop the atoms closer together"}}, {"energy_eV": 300, "distance_Å": {"r²SCAN": 1.024, "LDA": 1.02, "PBE0": 1.024, "ωB97M-V": 1.025, "Hartree–Fock": 1.032, "MP2": 1.026, "CCSD(T)": 1.028, "ZBL": 1.049, "Kr–C": 0.975, "Molière": 1.033}, "formulas'_errors_in_%_of_r²SCAN's_distance": {"ZBL": 2.5, "Kr–C": -4.7, "Molière": 0.9}, "of_the_methods_but_Hartree–Fock": {"spread_in_%_of_r²SCAN's_distance": 0.8, "against_ZBL": "all stop the atoms closer together"}}, {"energy_eV": 1000, "distance_Å": {"r²SCAN": 0.769, "LDA": 0.768, "PBE0": 0.77, "ωB97M-V": 0.77, "Hartree–Fock": 0.772, "MP2": 0.771, "CCSD(T)": 0.771, "ZBL": 0.789, "Kr–C": 0.742, "Molière": 0.801}, "formulas'_errors_in_%_of_r²SCAN's_distance": {"ZBL": 2.6, "Kr–C": -3.6, "Molière": 4.1}, "of_the_methods_but_Hartree–Fock": {"spread_in_%_of_r²SCAN's_distance": 0.5, "against_ZBL": "all stop the atoms closer together"}}, {"energy_eV": 3000, "distance_Å": {"r²SCAN": 0.567, "LDA": 0.566, "PBE0": 0.567, "ωB97M-V": 0.567, "Hartree–Fock": 0.568, "MP2": 0.568, "CCSD(T)": 0.568, "ZBL": 0.585, "Kr–C": 0.553, "Molière": 0.603}, "formulas'_errors_in_%_of_r²SCAN's_distance": {"ZBL": 3.2, "Kr–C": -2.4, "Molière": 6.3}, "of_the_methods_but_Hartree–Fock": {"spread_in_%_of_r²SCAN's_distance": 0.3, "against_ZBL": "all stop the atoms closer together"}}]}, "momentum_transfer_cross_section": {"about": "The classical scattering integral of 1 − cos θ over the impact area, at that energy in the centre-of-mass frame, by our own quadrature. A calculated curve counts only where it's positive, so the pair's attraction is left out. The nuclear stopping is the energy that the moving atom loses to one at rest, integrated over the impact area, and so is that area times half its loss in a head-on collision. It's for the elements' mean masses, and leaves out electronic stopping.", "values": [{"energy_eV": 100, "area_Å²": {"r²SCAN": 5.65, "LDA": 5.58, "PBE0": 5.65, "ωB97M-V": 5.67, "MP2": 5.67, "CCSD(T)": 5.69, "ZBL": 6.29, "Kr–C": 5.13, "Molière": 5.49}, "formulas'_errors_in_%_of_r²SCAN's_area": {"ZBL": 11.4, "Kr–C": -9.1, "Molière": -2.9}, "nuclear_stopping": {"Cs on Ir": {"energy_in_the_laboratory_eV": 169, "eV_Å²": {"r²SCAN": 462.0, "ZBL": 514.0}}, "Ir on Cs": {"energy_in_the_laboratory_eV": 245, "eV_Å²": {"r²SCAN": 668.0, "ZBL": 744.0}}}}, {"energy_eV": 300, "area_Å²": {"r²SCAN": 3.82, "LDA": 3.79, "PBE0": 3.82, "ωB97M-V": 3.82, "MP2": 3.84, "CCSD(T)": 3.85, "ZBL": 4.02, "Kr–C": 3.44, "Molière": 3.81}, "formulas'_errors_in_%_of_r²SCAN's_area": {"ZBL": 5.5, "Kr–C": -9.8, "Molière": -0.3}, "nuclear_stopping": {"Cs on Ir": {"energy_in_the_laboratory_eV": 507, "eV_Å²": {"r²SCAN": 936.0, "ZBL": 987.0}}, "Ir on Cs": {"energy_in_the_laboratory_eV": 734, "eV_Å²": {"r²SCAN": 1350.0, "ZBL": 1430.0}}}}, {"energy_eV": 1000, "area_Å²": {"r²SCAN": 2.24, "LDA": 2.23, "PBE0": 2.25, "ωB97M-V": 2.25, "MP2": 2.26, "CCSD(T)": 2.26, "ZBL": 2.34, "Kr–C": 2.06, "Molière": 2.37}, "formulas'_errors_in_%_of_r²SCAN's_area": {"ZBL": 4.1, "Kr–C": -8.4, "Molière": 5.5}, "nuclear_stopping": {"Cs on Ir": {"energy_in_the_laboratory_eV": 1691, "eV_Å²": {"r²SCAN": 1840.0, "ZBL": 1910.0}}, "Ir on Cs": {"energy_in_the_laboratory_eV": 2446, "eV_Å²": {"r²SCAN": 2650.0, "ZBL": 2760.0}}}}, {"energy_eV": 3000, "area_Å²": {"r²SCAN": 1.26, "LDA": 1.26, "PBE0": 1.26, "ωB97M-V": 1.26, "MP2": 1.27, "CCSD(T)": 1.27, "ZBL": 1.33, "Kr–C": 1.18, "Molière": 1.4}, "formulas'_errors_in_%_of_r²SCAN's_area": {"ZBL": 5.4, "Kr–C": -6.1, "Molière": 11.1}, "nuclear_stopping": {"Cs on Ir": {"energy_in_the_laboratory_eV": 5074, "eV_Å²": {"r²SCAN": 3090.0, "ZBL": 3260.0}}, "Ir on Cs": {"energy_in_the_laboratory_eV": 7339, "eV_Å²": {"r²SCAN": 4480.0, "ZBL": 4720.0}}}}]}, "electronic_states": {"about": "In r²SCAN. The screening is the energy as a share of the bare nuclei's repulsion. The spin is the excess of electrons with one spin over those with the other, or 2S. Where S² is well over S(S + 1), the determinant mixes several spin states, and its spin needn't be the true ground state's. Other methods' spins are given where their lowest configuration's differs. A dipole is positive if the second atom's end is. The next configuration's energy is over the lowest's, and is given only where one that was run lies within 1 eV. It has to differ in its numbers of σ, π, δ or φ electrons, or of doubly filled orbitals.", "values": [{"distance_Å": 0.4, "screening": 0.0583, "electrons": "46 σ, 54 π, 24 δ, 8 φ", "spin": 2, "S²": 2.01, "highest_filled_level_eV": -4.27, "dipole_D": -3.71, "starts_tried": 13}, {"distance_Å": 0.45, "screening": 0.0457, "electrons": "46 σ, 54 π, 24 δ, 8 φ", "spin": 2, "S²": 2.0, "highest_filled_level_eV": -3.45, "dipole_D": -4.81, "next_configuration_eV": 0.67, "starts_tried": 17}, {"distance_Å": 0.5, "screening": 0.0366, "electrons": "46 σ, 53 π, 25 δ, 8 φ", "spin": 2, "S²": 2.01, "highest_filled_level_eV": -3.08, "dipole_D": -2.16, "next_configuration_eV": 0.99, "starts_tried": 24}, {"distance_Å": 0.6, "screening": 0.0245, "electrons": "46 σ, 53 π, 25 δ, 8 φ", "spin": 2, "S²": 2.02, "highest_filled_level_eV": -3.24, "dipole_D": -2.67, "spin_in_other_methods": {"Hartree–Fock": 4}, "next_configuration_eV": 0.94, "starts_tried": 30}, {"distance_Å": 0.7, "screening": 0.0165, "electrons": "46 σ, 56 π, 25 δ, 5 φ", "spin": 2, "S²": 2.01, "highest_filled_level_eV": -3.37, "dipole_D": -3.85, "next_configuration_eV": 0.93, "starts_tried": 23}, {"distance_Å": 0.8, "screening": 0.0113, "electrons": "46 σ, 57 π, 25 δ, 4 φ", "spin": 2, "S²": 2.0, "highest_filled_level_eV": -2.2, "dipole_D": -0.07, "next_configuration_eV": 0.08, "starts_tried": 23}, {"distance_Å": 0.9, "screening": 0.00787, "electrons": "48 σ, 56 π, 24 δ, 4 φ", "spin": 2, "S²": 2.0, "highest_filled_level_eV": -2.25, "dipole_D": 3.19, "next_configuration_eV": 0.67, "starts_tried": 16}, {"distance_Å": 1.0, "screening": 0.0055, "electrons": "48 σ, 56 π, 24 δ, 4 φ", "spin": 0, "S²": 0.0, "highest_filled_level_eV": -2.69, "dipole_D": -1.18, "spin_in_other_methods": {"Hartree–Fock": 2}, "next_configuration_eV": 0.85, "starts_tried": 10}, {"distance_Å": 1.1, "screening": 0.00381, "electrons": "48 σ, 56 π, 24 δ, 4 φ", "spin": 0, "S²": 0.0, "highest_filled_level_eV": -4.05, "dipole_D": -1.21, "starts_tried": 6}, {"distance_Å": 1.2, "screening": 0.00262, "electrons": "48 σ, 56 π, 24 δ, 4 φ", "spin": 0, "S²": 0.0, "highest_filled_level_eV": -5.81, "dipole_D": -0.5, "starts_tried": 5}, {"distance_Å": 1.3, "screening": 0.00179, "electrons": "48 σ, 56 π, 24 δ, 4 φ", "spin": 0, "S²": 0.0, "highest_filled_level_eV": -5.88, "dipole_D": -0.02, "starts_tried": 5}, {"distance_Å": 1.4, "screening": 0.00121, "electrons": "48 σ, 56 π, 24 δ, 4 φ", "spin": 0, "S²": 0.0, "highest_filled_level_eV": -5.65, "dipole_D": 0.16, "starts_tried": 5}, {"distance_Å": 1.5, "screening": 0.000802, "electrons": "48 σ, 56 π, 24 δ, 4 φ", "spin": 0, "S²": 0.0, "highest_filled_level_eV": -5.48, "dipole_D": 0.09, "starts_tried": 6}, {"distance_Å": 1.6, "screening": 0.000514, "electrons": "48 σ, 56 π, 24 δ, 4 φ", "spin": 0, "S²": 0.0, "highest_filled_level_eV": -5.33, "dipole_D": -0.2, "starts_tried": 11}, {"distance_Å": 1.8, "screening": 0.000173, "electrons": "48 σ, 56 π, 24 δ, 4 φ", "spin": 0, "S²": 0.0, "highest_filled_level_eV": -4.28, "dipole_D": -1.2, "starts_tried": 12}, {"distance_Å": 2.0, "screening": 2.11e-05, "electrons": "48 σ, 56 π, 24 δ, 4 φ", "spin": 0, "S²": 0.0, "highest_filled_level_eV": -3.56, "dipole_D": -2.48, "spin_in_other_methods": {"Hartree–Fock": 2}, "next_configuration_eV": 0.6, "starts_tried": 14}, {"distance_Å": 2.2, "screening": -4.13e-05, "electrons": "49 σ, 56 π, 23 δ, 4 φ", "spin": 2, "S²": 2.02, "highest_filled_level_eV": -3.93, "dipole_D": -5.75, "spin_in_other_methods": {"LDA": 0, "ωB97M-V": 0, "MP2": 0, "CCSD(T)": 0}, "next_configuration_eV": 0.23, "starts_tried": 17}, {"distance_Å": 2.4, "screening": -7.52e-05, "electrons": "49 σ, 56 π, 23 δ, 4 φ", "spin": 2, "S²": 2.02, "highest_filled_level_eV": -3.98, "dipole_D": -6.65, "next_configuration_eV": 0.72, "starts_tried": 18}]}, "convergence_with_the_basis": [{"distance_Å": 0.6, "r²SCAN_eV": {"double_zeta": 2534.8, "triple_zeta": 2487.0, "quadruple_zeta": 2474.0}, "triple_over_quadruple_in_%": 0.5}, {"distance_Å": 1.0, "r²SCAN_eV": {"double_zeta": 342.9, "triple_zeta": 335.2, "quadruple_zeta": 332.8}, "triple_over_quadruple_in_%": 0.7}, {"distance_Å": 1.5, "r²SCAN_eV": {"double_zeta": 33.65, "triple_zeta": 32.62, "quadruple_zeta": 32.29}, "triple_over_quadruple_in_%": 1.1}, {"distance_Å": 1.8, "r²SCAN_eV": {"double_zeta": 6.252, "triple_zeta": 5.852, "quadruple_zeta": 5.72}, "triple_over_quadruple_in_%": 2.3}], "against_VASP": {"about": "How close VASP's PAW files can come. These are other runs than those above: r²SCAN without spin and with Fermi smearing of 0.3 eV, for the pair and its atoms, so that both codes treat spin and occupations alike. The values are free energies. VASP had its PBE-made files, a cubic box of 11 Å and the stated cutoff. Its error is against PySCF with all electrons, and includes those of its frozen cores, its overlapping spheres, its cutoff and its box, and that of PySCF's basis. The box's reached 3.5% in tests with Cs, at 3 eV. VASP's error is given as a percentage only where the all-electron repulsion is over 3 eV. A null is a run that didn't converge or finish, as VASP's may not where its spheres overlap far.", "values": [{"distance_Å": 1.1, "all_electrons_eV": 210.8, "VASP_eV": {"Cs_sv and Ir at 400 eV": 168.4, "Cs_sv_GW and Ir_sv_GW at 900 eV": 235.4}, "error_in_%": {"Cs_sv and Ir at 400 eV": -20.1, "Cs_sv_GW and Ir_sv_GW at 900 eV": 11.7}}, {"distance_Å": 1.2, "all_electrons_eV": 132.9, "VASP_eV": {"Cs_sv and Ir at 400 eV": 119.5, "Cs_sv_GW and Ir_sv_GW at 900 eV": 161.8}, "error_in_%": {"Cs_sv and Ir at 400 eV": -10.1, "Cs_sv_GW and Ir_sv_GW at 900 eV": 21.8}}, {"distance_Å": 1.3, "all_electrons_eV": 83.65, "VASP_eV": {"Cs_sv and Ir at 400 eV": 83.06, "Cs_sv_GW and Ir_sv_GW at 900 eV": 107.6}, "error_in_%": {"Cs_sv and Ir at 400 eV": -0.7, "Cs_sv_GW and Ir_sv_GW at 900 eV": 28.6}}, {"distance_Å": 1.4, "all_electrons_eV": 52.3, "VASP_eV": {"Cs_sv and Ir at 400 eV": 56.24, "Cs_sv_GW and Ir_sv_GW at 900 eV": 68.34}, "error_in_%": {"Cs_sv and Ir at 400 eV": 7.5, "Cs_sv_GW and Ir_sv_GW at 900 eV": 30.7}}, {"distance_Å": 1.5, "all_electrons_eV": 32.14, "VASP_eV": {"Cs_sv and Ir at 400 eV": 36.86, "Cs_sv_GW and Ir_sv_GW at 900 eV": 41.28}, "error_in_%": {"Cs_sv and Ir at 400 eV": 14.7, "Cs_sv_GW and Ir_sv_GW at 900 eV": 28.4}}, {"distance_Å": 1.6, "all_electrons_eV": 19.1, "VASP_eV": {"Cs_sv and Ir at 400 eV": 23.2, "Cs_sv_GW and Ir_sv_GW at 900 eV": 23.71}, "error_in_%": {"Cs_sv and Ir at 400 eV": 21.5, "Cs_sv_GW and Ir_sv_GW at 900 eV": 24.2}}, {"distance_Å": 1.8, "all_electrons_eV": 5.326, "VASP_eV": {"Cs_sv and Ir at 400 eV": 7.632, "Cs_sv_GW and Ir_sv_GW at 900 eV": 6.476}, "error_in_%": {"Cs_sv and Ir at 400 eV": 43.3, "Cs_sv_GW and Ir_sv_GW at 900 eV": 21.6}}, {"distance_Å": 2.0, "all_electrons_eV": -0.022, "VASP_eV": {"Cs_sv and Ir at 400 eV": 1.149, "Cs_sv_GW and Ir_sv_GW at 900 eV": 0.365}}, {"distance_Å": 2.2, "all_electrons_eV": -1.814, "VASP_eV": {"Cs_sv and Ir at 400 eV": -1.21, "Cs_sv_GW and Ir_sv_GW at 900 eV": -1.66}}, {"distance_Å": 2.4, "all_electrons_eV": -2.311, "VASP_eV": {"Cs_sv and Ir at 400 eV": -1.984, "Cs_sv_GW and Ir_sv_GW at 900 eV": -2.213}}]}, "notes_on_the_results": {"doubts": ["At 0.6, 0.7, 0.8 Å a coupled-cluster amplitude is over 0.25, so one determinant describes the pair poorly, and MP2 and CCSD(T) are less sure there."]}, "run_times": ["a free atom's levels in PySCF, in r²SCAN and then Hartree–Fock, to choose its frozen core, 2 runs (1 atoms): 6 to 10 s each on 16 vCPUs (AMD EPYC).", "all-electron runs of a free atom in PySCF: a search of its configurations in r²SCAN, and then LDA, PBE0, ωB97M-V, Hartree–Fock, MP2 and CCSD(T), 2 runs (1 atoms): 43 to 340 s each on 16 vCPUs (AMD EPYC).", "all-electron runs of the pair at each distance in PySCF: a search of its configurations in r²SCAN, and then LDA, PBE0, ωB97M-V, Hartree–Fock, MP2 and CCSD(T) (2 atoms): 11,403 s on 32 vCPUs (Intel Xeon).", "a search of the pair's configurations, in all-electron Hartree–Fock in PySCF (2 atoms): 5,740 s on 32 vCPUs (AMD EPYC).", "all-electron runs of a free atom in PySCF, from each high-spin filling of its s and d orbitals: r²SCAN, LDA, PBE0, ωB97M-V, Hartree–Fock, MP2 and CCSD(T) (1 atoms): 779 s on 16 vCPUs (AMD EPYC).", "all-electron r²SCAN single points without spin in PySCF, of the pair and its atoms (2 atoms): 448 s on 16 vCPUs (AMD EPYC)."]}